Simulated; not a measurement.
{"formula": "HgCd2O3", "space_group": "R-3m", "property": "refractive index and optical absorption", "method": {"name": "r²SCAN by independent particles, moved to HSE06's gap, without excitons, local fields, phonons or spin–orbit coupling", "program": "dft", "known_error": "In our tests on 54 crystals with direct gaps over 1.2 eV, it missed the refractive index measured below the gap by 3% on average, while Abbe numbers were about a quarter too high, and absorption near the edge was often only half the measured."}, "notes": ["The onsets share the error of HSE06's gap. In our tests on 31 oxides and halides of Zn, Cd, Ga, In, Ge, Sn or Sb, HSE06's gap was nearly always narrower than the measured one, by 0.55 eV on average.", "The remaining notes are on the crystal's structure and ground state.", "The gap of an oxide of Zn, Cd, In or tetravalent Sn in r²SCAN is often half the real one."], "caution": "Some of these results are doubtful; see the notes after them.", "structure": {"cell": {"a": 3.42, "c": 26.828}, "sites": [["Hg", "3a", 0, 0, 0], ["Cd", "6c", 0, 0, 0.216], ["O", "3b", 0, 0, 0.5], ["O", "6c", 0, 0, 0.0736]], "relaxed_in": "r²SCAN", "starting_structure": "a calculated one from the Alexandria database"}, "values": {"refractive_index_at_long_wavelengths": 2.29, "electronic_permittivity": 5.26, "refractive_index_at_589_nm": 2.4, "refractive_index_at_589_nm_by_polarisation": {"across c": 2.29, "along c": 2.62}, "birefringence_at_long_wavelengths": 0.24, "birefringence_at_589_nm": 0.327, "abbe_number": null, "onset_of_direct_absorption_at_1_per_μm_eV": 1.53, "onset_above_band_gap_eV": 0.21, "onset_of_direct_absorption_at_10_per_μm_eV": 3.38, "direct_absorption_at_589_nm_per_μm": 1.5, "efficiency_of_an_ideal_solar_cell_0.5_μm_thick_by_direct_absorption_percent": 21.4}, "ground_state": {"method": "r²SCAN", "program": "dft", "energy_above_hull_meV_per_atom": 7, "magnetic_order": "none"}, "notes_on_the_results": {"notes": ["Every transition is moved up by 0.86 eV, which makes the least direct gap 1.49 eV, as in HSE06. The band gap in HSE06 is 1.32 eV, and without phonons nothing is absorbed between the two.", "The transition across r²SCAN's least direct gap, at Γ, is weak: its Kane energy 2|p|²/m is 0.59 eV, as a mean over polarisations (0.88 across c and 0.00 along c). That is summed over the 2 transitions within about 0.03 eV of the lowest. The first transition at that point whose mean Kane energy is 1 eV or more lies 1.33 eV higher.", "Some polarisation reaches 1 per μm at 1.50 eV, and at 3.05 eV all of them do, a spread of 1.55 eV. By axis, it is first reached at 1.50 eV across c and 3.05 eV along c.", "Up to 8 eV, the mean ε₂, smoothed, has peaks of 6.2 at 4.2 eV and 6.2 at 6.0 eV.", "Light of 589 nm lies above the direct gap, so the index there is the real part of a complex one, which we haven't tested and which can change fast with the wavelength. The mean index rises by 0.0969 from 656 to 486 nm, for an Abbe number of 14.5, which doesn't count, since the crystal absorbs at or near those wavelengths.", "Sunlight (AM1.5G) offers 35.5 mA/cm² above the band gap of 1.32 eV, of which a film 500 nm thick on a mirror, with no reflection at its front, absorbs 23.1. With only the radiative loss of a perfect absorber with that gap, a film's efficiency would be 21.4%. That is as uncertain as the absorption near the edge.", "The shift exceeds the gap that it corrects, so the strength of the absorption near the edge is uncertain. If p, d or f levels of Hg form a band edge, spin–orbit coupling mixes them, which can brighten a weak or forbidden transition, though not one that parity forbids, and can shrink the spread between polarisations."]}, "run_times": {"this_property": ["HSE06 single point with band energies, 2 runs (6 atoms, 169 k-points): 26 s (bands at 3 k-points) and 26 s (bands at 1 k-point) on 16 vCPUs (AMD EPYC).", "r²SCAN single point with independent-particle optics, 2 runs (6 atoms, 432 k-points): 5 s (1 k-point for the optics, 9 empty bands) and 2.4 min (20 empty bands) on 4 vCPUs (AMD EPYC).", "Together these used 24 vCPU-minutes."]}}